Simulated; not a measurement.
{"formula": "Nb2Te3", "space_group": "C2/m", "property": "Raman spectrum", "method": {"name": "harmonic modes at Γ, from force constants by displacements in r²SCAN+rVV10", "program": "The DFT code, with our own scripts for the modes and their symmetries", "known_error": "In our tests on 8 metals, half of 23 measured Raman lines were met within 2.1%, but three were 13 to 15% off."}, "notes": ["Only a few kinds of bond are examined in naming a mode's motion, so it may also stretch others.", "The lines' areas aren't calculated.", "The k-points can move a metal's low modes far: in our tests a denser mesh raised one by half in one metal, and made a large imaginary one real in another.", "The values leave out spin–orbit coupling."], "caution": "Some of these results are doubtful; see the notes after them.", "values": {"lines_allowed_by_symmetry": 15, "strongest_line_cm-1": null, "strongest_line_percent_of_area": null, "strongest_line_efficiency_1e-9_per_cm_per_sr": null, "total_efficiency_1e-9_per_cm_per_sr": null, "lines": [{"frequency_cm-1": 67, "symmetry": "Bg", "kinetic_energy_and_motion": "Te 66%, Nb 34%"}, {"frequency_cm-1": 76, "symmetry": "Ag", "kinetic_energy_and_motion": "Te 80%, Nb 20%"}, {"frequency_cm-1": 84, "symmetry": "Ag", "kinetic_energy_and_motion": "Te 76%, Nb 24%"}, {"frequency_cm-1": 88, "symmetry": "Bg", "kinetic_energy_and_motion": "Te 81%, Nb 19%"}, {"frequency_cm-1": 99, "symmetry": "Ag", "kinetic_energy_and_motion": "Te 85%"}, {"frequency_cm-1": 119, "symmetry": "Ag", "kinetic_energy_and_motion": "Te 76%, Nb 24%"}, {"frequency_cm-1": 123, "symmetry": "Bg", "kinetic_energy_and_motion": "Te 99%"}, {"frequency_cm-1": 153, "symmetry": "Ag", "kinetic_energy_and_motion": "Te 90%"}, {"frequency_cm-1": 157, "symmetry": "Ag", "kinetic_energy_and_motion": "Te 95%"}, {"frequency_cm-1": 167, "symmetry": "Bg", "kinetic_energy_and_motion": "Nb 75%, Te 25%; stretches Nb–Te"}, {"frequency_cm-1": 183, "symmetry": "Bg", "kinetic_energy_and_motion": "Nb 70%, Te 30%; stretches Nb–Te"}, {"frequency_cm-1": 200, "symmetry": "Ag", "kinetic_energy_and_motion": "Nb 65%, Te 35%; stretches Nb–Te"}, {"frequency_cm-1": 216, "symmetry": "Ag", "kinetic_energy_and_motion": "Nb 74%, Te 26%; stretches Nb–Te"}, {"frequency_cm-1": 225, "symmetry": "Ag", "kinetic_energy_and_motion": "Nb 80%, Te 20%; stretches Nb–Te"}, {"frequency_cm-1": 229, "symmetry": "Ag", "kinetic_energy_and_motion": "Nb 82%, Te 18%; stretches Nb–Te"}], "optical_modes_by_where_symmetry_allows_them": {"Raman": "10Ag + 5Bg", "infrared": "4Au + 8Bu"}}, "structure": {"cell": {"a": 15.151, "b": 3.696, "c": 10.544, "beta": 122.94}, "sites": [["Nb", "4i", 0.1684, 0, 0.3836], ["Nb", "4i", 0.2565, 0, 0.1267], ["Te", "4i", 0.09, 0, 0.8247], ["Te", "4i", 0.3727, 0, 0.4579], ["Te", "4i", 0.376, 0, 0.8478]], "relaxed_in": "r²SCAN+rVV10", "starting_structure": "a calculated one from the Materials Project"}, "ground_state": {"method": "r²SCAN+rVV10", "program": "dft", "energy_above_hull_meV_per_atom": 19, "magnetic_order": "none"}, "notes_on_the_results": {"notes": ["In r²SCAN+rVV10 the crystal has no gap, so any laser would be in resonance.", "A separate calculation of its harmonic spectrum, by frozen waves, found no imaginary mode at its own wavevectors."]}, "run_times": {"this_property": ["r²SCAN+rVV10 finite-difference Γ-point phonons with their ground state (10 atoms, 400 k-points): 15 min on 16 vCPUs (AMD EPYC)."]}}